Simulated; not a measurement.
{"material": "amorphous SiO₂/largely crystalline HfO₂ with an oxide layer of 75% Ce and 25% Ta", "family": "dipole layers between amorphous silica and largely crystalline hafnia", "design": {"dopant": "Ce", "codopant": "Ta", "share": 25}, "added_cations_1e14_per_cm2": {"Ce": 5.44, "Ta": 1.81}, "method": "Learned potentials made this structure. NEP89 quenched the two films, and PET-MAD relaxed them, and then, with every mass set to 25 u, melted the middle of the stack at 5000 K, held it at 3200 K for 4.5 ps, cooled it to 1400 K in 9 ps and then to 100 K, and relaxed it. r²SCAN at 500 eV (PAW, Γ point, dipole correction) then relaxed it for up to 12 steps, towards 0.12 eV/Å. Atoms tagged 0 stayed where the potentials put them, and those tagged 2 moved as one body. The undoped stacks' and crystalline oxides' values were calculated beforehand in the DFT code, with the same PAW files. A threshold shift is the vacuum step of a blank, which is the same stack with a layer of HfO₂, less this stack's.", "check_against_measurements": "This method missed its check: for six elements, differences between mean shifts were 0.32 V off, where 0.25 was allowed and predicting no change gives 0.44. That supports a large change's direction, and not its size. The other quantities are unchecked. No measured shift was compared for Ce.", "limits": "There is no silicon channel, gate metal or fixed charge, and the layer was put at the interface by hand. The potentials have no explicit long-range electrostatics. PET-MAD's energies favour large dipoles more than r²SCAN's do, so it probably exaggerates differences between layers. The slab's free faces can set its gap. The melt's height is fixed by an assumed volume for each oxide, which the added thickness mostly repeats.", "note": "This is one small glass. Its step scatters from glass to glass by 0.6 to 1.2 V, depending on the layer, so only the mean of many is a prediction. A state's shares are as the DFT code divides it among the atoms, and another division would give other shares.", "zero_of_the_shifts": "The blank only adds HfO₂ to HfO₂, which should shift nothing, yet its vacuum step lies 0.26 ± 0.05 V from that of the stack with no layer, for an unknown cause. So the zero of these shifts is unsure by about that much, and those from the blank were mostly more negative than the measured ones.", "threshold_shift_of_all_cells_V": {"mean": -0.373, "standard_error": 0.055, "cells": 120, "mean_from_the_stack_with_no_layer": -0.098}, "r2SCAN": {"vacuum_step_hafnia_less_silica_eV": -1.113, "slab_gap_eV": 0.941, "highest_filled_state_shares": {"O": 0.92, "Si": 0.0, "Hf": 0.04, "Ce": 0.04, "Ta": 0.0}, "lowest_empty_state_shares": {"O": 0.04, "Si": 0.0, "Hf": 0.0, "Ce": 0.96, "Ta": 0.0}, "threshold_shift_V": -1.273, "largest_force_left_eV_per_angstrom": 0.087, "dopants": {"Ce": {"effective_coordination_number": 5.1, "oxygen_bond_angstrom": 2.243, "share_of_its_oxygens_on_Si": 0.21, "share_of_its_oxygens_on_Hf": 0.71}, "Ta": {"effective_coordination_number": 4.72, "oxygen_bond_angstrom": 1.933, "share_of_its_oxygens_on_Si": 0.44, "share_of_its_oxygens_on_Hf": 0.44}}, "Si_O_Si_bridges": 40, "oxygens_on_one_Si": 16, "O_O_bonds": 0}, "structure_from_the_learned_potentials": {"cell_angstrom": [10.5, 10.5, 30.0], "elements": "O Si Si Si O O O Si O O O Si Si O Si O Si Si Si O Si O O Si O O O Si Si O O O O O Si O O Si O O Si O O O O Si O O Si O O O O Si O Si O O O Si Si O O Si O O O O O O O O Hf O O Hf O O O O Hf O O Hf Hf O Hf O O O Hf O Hf O O O O O Hf O Hf O O O Hf O O Hf O O Hf Hf O O Hf O O O O Hf Hf O O O O Hf O Hf O O Hf O O O Hf O O O Hf O Hf O O Hf Ce O O O O Ta O O O O Ce O O O O O O Ce O Ce O Ta Ce Ce O", "tags": "1110001111100100011011100101100111000101100000110010101100000111001000012121221112122112221111122121211122121111212222112211112222121122222211211111111111111111111111111", "positions_angstrom": [[4.485, 2.327, 12.126], [5.323, 3.336, 11.163], [6.412, 7.335, 9.369], [1.159, 3.825, 6.174], [6.919, 7.622, 6.19], [6.469, 1.469, 6.411], [10.316, 4.18, 10.122], [10.013, 4.27, 11.721], [2.832, 4.219, 13.46], [10.035, 9.501, 15.576], [3.919, 9.724, 11.612], [8.874, 3.632, 6.499], [10.361, 4.846, 8.674], [4.8, 0.197, 15.456], [3.841, 4.795, 5.978], [1.033, 4.197, 7.76], [7.846, 0.888, 7.088], [7.081, 1.133, 10.119], [4.615, 9.678, 10.157], [4.77, 3.497, 5.579], [7.132, 5.602, 11.897], [10.198, 0.944, 10.412], [1.807, 2.169, 14.931], [8.081, 8.376, 7.073], [1.217, 0.791, 8.41], [0.601, 5.171, 12.478], [1.856, 8.238, 7.591], [5.71, 1.524, 15.523], [0.616, 10.409, 9.624], [8.982, 2.022, 6.793], [10.392, 9.069, 9.043], [5.882, 4.582, 12.032], [5.338, 8.247, 10.131], [6.904, 6.957, 18.984], [2.26, 1.358, 7.308], [3.602, 4.779, 7.577], [3.718, 9.927, 8.801], [9.513, 1.207, 11.849], [2.317, 4.683, 5.385], [7.977, 0.838, 11.444], [0.641, 2.037, 19.642], [7.567, 8.204, 8.633], [1.594, 2.268, 6.159], [10.159, 4.002, 5.548], [4.715, 6.122, 5.656], [6.066, 3.047, 6.462], [7.097, 6.573, 13.204], [5.711, 0.324, 10.156], [0.318, 7.854, 8.067], [0.245, 6.421, 8.84], [1.617, 9.853, 10.746], [8.157, 9.908, 6.532], [7.332, 0.36, 18.803], [4.162, 3.597, 8.519], [9.889, 2.734, 12.252], [8.265, 7.205, 14.217], [7.372, 3.883, 5.937], [3.384, 2.216, 8.12], [7.768, 0.681, 8.674], [3.17, 9.232, 7.425], [5.41, 7.195, 6.666], [4.222, 3.896, 10.087], [7.041, 6.355, 10.466], [2.4, 9.82, 12.153], [5.585, 6.609, 8.181], [2.811, 0.039, 6.531], [6.595, 2.671, 10.398], [9.612, 7.793, 6.946], [8.996, 4.578, 7.822], [4.389, 8.449, 6.734], [5.712, 3.369, 8.034], [9.779, 7.212, 13.728], [4.246, 0.09, 24.186], [1.898, 8.838, 21.014], [5.719, 0.091, 22.801], [5.868, 1.906, 19.269], [2.954, 8.847, 24.558], [8.239, 7.089, 22.607], [10.335, 4.206, 16.48], [7.092, 1.849, 20.947], [1.08, 2.782, 16.866], [8.242, 3.59, 22.608], [9.672, 5.362, 21.102], [4.246, 3.59, 24.189], [6.83, 5.343, 23.093], [10.119, 1.523, 15.75], [2.911, 7.082, 20.466], [5.714, 7.091, 22.799], [0.147, 1.84, 24.609], [0.147, 8.841, 24.612], [9.588, 5.944, 16.971], [9.433, 7.753, 17.997], [3.108, 3.706, 20.495], [7.521, 8.631, 14.513], [4.702, 0.207, 18.778], [2.993, 0.091, 22.6], [5.394, 8.839, 24.614], [1.434, 3.361, 19.09], [9.498, 3.59, 24.189], [0.944, 6.795, 16.193], [1.58, 5.344, 23.087], [6.944, 3.637, 19.05], [4.408, 5.212, 20.852], [4.441, 3.661, 18.823], [1.584, 1.842, 23.086], [0.462, 7.093, 22.796], [8.119, 6.356, 15.627], [6.834, 1.84, 23.094], [4.377, 8.756, 20.574], [6.658, 8.84, 16.894], [3.504, 0.006, 17.031], [8.408, 0.172, 20.494], [5.718, 3.591, 22.802], [7.071, 5.332, 20.964], [1.583, 8.843, 23.084], [0.467, 0.092, 22.795], [0.145, 5.342, 24.612], [5.392, 5.342, 24.615], [5.792, 2.136, 17.046], [4.304, 3.7, 16.817], [9.496, 7.091, 24.189], [8.244, 0.084, 22.608], [1.904, 5.353, 20.965], [1.676, 1.588, 20.846], [4.262, 1.87, 20.617], [8.482, 3.885, 20.423], [2.991, 3.593, 22.605], [9.501, 0.088, 24.188], [8.205, 5.343, 24.562], [8.207, 1.843, 24.564], [3.25, 10.456, 20.492], [2.951, 5.346, 24.558], [3.498, 6.855, 15.092], [0.368, 1.29, 18.224], [6.832, 8.841, 23.092], [2.987, 7.1, 22.603], [0.466, 3.593, 22.796], [2.955, 1.843, 24.557], [4.243, 7.092, 24.187], [5.395, 1.84, 24.615], [2.857, 6.6, 17.103], [1.874, 10.094, 15.973], [8.205, 8.84, 24.565], [5.735, 5.332, 19.354], [8.86, 7.021, 20.294], [9.006, 5.203, 18.752], [2.526, 4.571, 16.821], [7.28, 8.976, 20.866], [1.914, 8.61, 13.101], [0.662, 0.438, 14.696], [3.07, 1.994, 17.122], [2.233, 0.706, 13.057], [4.141, 6.654, 18.867], [1.714, 7.29, 18.71], [1.362, 6.631, 13.88], [8.539, 4.872, 11.936], [10.023, 0.314, 13.105], [7.158, 1.27, 14.934], [2.311, 10.121, 18.726], [4.071, 8.446, 17.05], [9.653, 2.122, 20.322], [5.862, 8.774, 18.979], [4.747, 2.756, 14.879], [5.522, 7.512, 15.572], [9.874, 9.486, 19.93], [3.242, 2.532, 13.601], [8.159, 10.19, 16.016], [0.515, 9.122, 18.082], [5.156, 5.534, 16.835]]}, "structure_after_r2SCAN": {"cell_angstrom": [10.5, 10.5, 30.0], "elements": "O Si Si Si O O O Si O O O Si Si O Si O Si Si Si O Si O O Si O O O Si Si O O O O O Si O O Si O O Si O O O O Si O O Si O O O O Si O Si O O O Si Si O O Si O O O O O O O O Hf O O Hf O O O O Hf O O Hf Hf O Hf O O O Hf O Hf O O O O O Hf O Hf O O O Hf O O Hf O O Hf Hf O O Hf O O O O Hf Hf O O O O Hf O Hf O O Hf O O O Hf O O O Hf O Hf O O Hf Ce O O O O Ta O O O O Ce O O O O O O Ce O Ce O Ta Ce Ce O", "tags": "1110001111100100011011100101100111000101100000110010101100000111001000012121221112122112221111122121211122121111212222112211112222121122222211211111111111111111111111111", "positions_angstrom": [[4.488, 2.248, 12.017], [5.318, 3.324, 11.126], [6.414, 7.331, 9.361], [1.159, 3.825, 6.174], [6.919, 7.622, 6.19], [6.469, 1.469, 6.411], [10.302, 4.166, 10.118], [9.956, 4.211, 11.708], [2.85, 4.269, 13.174], [10.021, 9.577, 15.524], [3.924, 9.706, 11.612], [8.874, 3.632, 6.499], [10.361, 4.846, 8.674], [4.803, 0.332, 15.229], [3.841, 4.795, 5.978], [1.033, 4.197, 7.76], [7.846, 0.888, 7.088], [7.059, 1.134, 10.095], [4.617, 9.668, 10.149], [4.77, 3.497, 5.579], [7.101, 5.566, 11.85], [10.181, 0.922, 10.402], [1.78, 2.252, 14.75], [8.081, 8.376, 7.073], [1.217, 0.791, 8.41], [0.51, 5.113, 12.499], [1.856, 8.238, 7.591], [5.699, 1.672, 15.283], [0.607, 10.408, 9.602], [8.982, 2.022, 6.793], [10.392, 9.069, 9.043], [5.845, 4.563, 12.026], [5.352, 8.241, 10.144], [6.92, 7.054, 18.75], [2.26, 1.358, 7.308], [3.602, 4.779, 7.577], [3.718, 9.927, 8.801], [9.465, 1.167, 11.82], [2.317, 4.683, 5.385], [7.934, 0.815, 11.424], [0.648, 2.158, 19.423], [7.567, 8.204, 8.633], [1.594, 2.268, 6.159], [10.159, 4.002, 5.548], [4.715, 6.122, 5.656], [6.066, 3.047, 6.462], [7.076, 6.602, 13.105], [5.695, 0.326, 10.125], [0.318, 7.854, 8.067], [0.245, 6.421, 8.84], [1.64, 9.837, 10.68], [8.157, 9.908, 6.532], [7.344, 0.476, 18.572], [4.162, 3.597, 8.519], [9.865, 2.678, 12.246], [8.258, 7.304, 14.054], [7.372, 3.883, 5.937], [3.384, 2.216, 8.12], [7.768, 0.681, 8.674], [3.17, 9.232, 7.425], [5.41, 7.195, 6.666], [4.212, 3.92, 10.079], [7.034, 6.3, 10.415], [2.39, 9.832, 12.092], [5.585, 6.609, 8.181], [2.811, 0.039, 6.531], [6.596, 2.678, 10.364], [9.612, 7.793, 6.946], [8.996, 4.578, 7.822], [4.389, 8.449, 6.734], [5.712, 3.369, 8.034], [9.765, 7.265, 13.568], [4.257, 0.216, 23.96], [1.9, 8.963, 20.774], [5.729, 0.218, 22.576], [5.882, 2.022, 19.043], [2.964, 8.974, 24.333], [8.249, 7.216, 22.381], [10.352, 4.34, 16.178], [7.103, 1.977, 20.716], [1.061, 2.908, 16.657], [8.253, 3.717, 22.382], [9.696, 5.461, 20.875], [4.257, 3.717, 23.963], [6.841, 5.47, 22.867], [10.108, 1.598, 15.558], [2.936, 7.219, 20.251], [5.724, 7.218, 22.573], [0.158, 1.966, 24.384], [0.158, 8.968, 24.386], [9.566, 6.03, 16.8], [9.482, 7.793, 17.877], [3.116, 3.837, 20.278], [7.537, 8.759, 14.244], [4.729, 0.309, 18.548], [3.004, 0.218, 22.375], [5.405, 8.966, 24.389], [1.415, 3.488, 18.851], [9.509, 3.717, 23.964], [0.937, 6.889, 16.029], [1.591, 5.471, 22.862], [6.943, 3.757, 18.821], [4.436, 5.313, 20.659], [4.443, 3.796, 18.599], [1.594, 1.969, 22.86], [0.473, 7.22, 22.571], [8.086, 6.527, 15.496], [6.844, 1.967, 22.869], [4.391, 8.87, 20.347], [6.663, 8.946, 16.626], [3.52, 0.146, 16.837], [8.406, 0.306, 20.278], [5.729, 3.718, 22.576], [7.1, 5.452, 20.74], [1.593, 8.97, 22.859], [0.478, 0.219, 22.57], [0.156, 5.468, 24.386], [5.402, 5.468, 24.389], [5.804, 2.247, 16.814], [4.299, 3.823, 16.61], [9.507, 7.218, 23.963], [8.255, 0.211, 22.383], [1.924, 5.483, 20.721], [1.694, 1.718, 20.612], [4.278, 1.986, 20.376], [8.485, 3.986, 20.208], [3.002, 3.72, 22.379], [9.512, 0.215, 23.962], [8.215, 5.47, 24.337], [8.218, 1.97, 24.338], [3.274, 10.573, 20.276], [2.962, 5.473, 24.332], [3.452, 6.962, 14.868], [0.368, 1.395, 18.015], [6.842, 8.968, 22.866], [2.997, 7.227, 22.377], [0.476, 3.72, 22.571], [2.965, 1.97, 24.332], [4.254, 7.219, 23.961], [5.406, 1.967, 24.389], [2.874, 6.72, 16.912], [1.896, 10.154, 15.797], [8.215, 8.967, 24.339], [5.753, 5.44, 19.169], [8.881, 7.134, 20.098], [9.028, 5.242, 18.533], [2.532, 4.693, 16.579], [7.29, 9.104, 20.624], [1.857, 8.674, 13.063], [0.687, 0.489, 14.55], [3.068, 2.116, 16.911], [2.175, 0.752, 12.925], [4.162, 6.75, 18.644], [1.756, 7.443, 18.492], [1.341, 6.637, 13.784], [8.472, 4.78, 11.914], [9.95, 0.232, 13.051], [7.137, 1.44, 14.652], [2.334, 10.265, 18.502], [4.088, 8.551, 16.805], [9.666, 2.232, 20.112], [5.902, 8.889, 18.754], [4.715, 2.896, 14.679], [5.501, 7.618, 15.338], [9.864, 9.619, 19.71], [3.213, 2.588, 13.425], [8.128, 10.336, 15.719], [0.524, 9.239, 17.905], [5.125, 5.684, 16.531]]}, "run_times": ["melt and quench of 2 cells with the learned potential PET-MAD, 64 runs (169 atoms): 2,068 to 5,326 s each on 4 vCPUs (AMD EPYC, Intel Xeon).", "r²SCAN relaxation, 127 runs (169 atoms): 461 to 5,617 s each on 16 vCPUs (AMD EPYC, Intel Xeon).", "HSE06 single point, 4 runs (169 atoms): 771 to 1,297 s each on 16 vCPUs (AMD EPYC, Intel Xeon)."]}